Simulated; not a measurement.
{"formula": "TaNiAl", "space_group": "Imma", "property": "orbital make-up of the electronic states", "method": {"name": "r²SCAN, with Löwdin's projections of the states", "program": "our DFT code", "known_error": "In our tests on 61 crystals, our DFT code and VASP agreed within 0.05 eV on a centre and 1 point on a share nine times in ten, but another choice of orbitals often changes a share by 10 to 60% of itself, and typically moves a centre by 0.1 eV, or by 0.3 for an early metal's d and 0.7 for a metal's p."}, "notes": ["Our DFT code projects the states on free atoms' orbitals, made orthogonal by Löwdin's method, and our own script averages over energy, so counts and shares are approximate.", "A shell's centre is the mean energy of the middle 80% of its filled states, over all its element's atoms, and its marks are the means around their 10% and 90% points. Its count includes its share of the bonds, so a formally empty shell has one too.", "Energies are from the Fermi level, and states are counted down to −12 eV, or −17 for Ta 5d and Al 3p. A shell may have gaps between its marks, so its centre is a mean and needn't be a level. Weight in a distant band can pull a mark far out, and the centre too.", "Densities of states are of both spins, and are converged to about 5%, except beside narrow peaks and in dips. Those at the Fermi level are averaged over about 0.1 eV, so beside a steep edge they take in its tail.", "The rest of the states lies in shells that aren't named, such as most elements' outer s, or in no orbital, as between the atoms. Most metals' empty p shells aren't projected on, so their neighbours' counts and shares take in part of that weight.", "These states are calculated without spin–orbit coupling, which would split Ta 5d."], "caution": "The crystal's structure or ground state is in some doubt; see the notes after the results.", "values": {"filled_shells": {"Ta 5d": {"electrons_per_atom": 4.1, "centre_eV": -2.05, "lower_mark_eV": -5.0, "upper_mark_eV": -0.3}, "Ni 3d": {"electrons_per_atom": 8.8, "centre_eV": -2.36, "lower_mark_eV": -3.8, "upper_mark_eV": -1.0}, "Al 3p": {"electrons_per_atom": 2.5, "centre_eV": -3.71, "lower_mark_eV": -7.2, "upper_mark_eV": -0.9}}, "states_at_the_fermi_level_per_eV_per_atom": 0.62, "mean_states_per_eV_per_atom_in_ranges_from_the_fermi_level": {"−1.5 to 0 eV": 1.0, "−0.3 to 0 eV": 0.78, "0 to 0.3 eV": 0.67, "0 to 1.5 eV": 0.47}, "shares_at_the_fermi_level_percent": {"Ta 5d": 55, "Ni 3d": 31, "Al 3p": 8, "the rest": 6}, "states_at_the_fermi_level_per_eV_per_atom_of_its_element": {"Ta 5d": 1.01, "Ni 3d": 0.57, "Al 3p": 0.16}}, "structure": {"cell": {"a": 4.861, "b": 4.995, "c": 6.832}, "sites": [["Ta", "4e", 0, 0.25, 0.6254], ["Ni", "4c", 0.25, 0.25, 0.25], ["Al", "4a", 0, 0, 0]], "relaxed_in": "r²SCAN", "starting_structure": "a calculated one from the Alexandria database"}, "ground_state": {"method": "r²SCAN", "program": "our DFT code", "energy_above_hull_meV_per_atom": 0, "magnetic_order": "ferromagnetic", "kind_of_order_is_decided_in_this_method": false}, "notes_on_the_results": {"notes": ["Within 1.5 eV of the Fermi level the density of states, per eV and atom and averaged over about 0.1 eV, is highest (1.46) at −1.35 eV. Within 1.5 eV of the Fermi level it is lowest (0.24) at +1.35 eV.", "The remaining notes are on the crystal's structure and ground state.", "The magnetic order is undecided, since the lowest states are too close to rank with confidence. DFT often gives a metal weak moments that the real one lacks, so this one's may not be real."]}, "run_times": {"this_property": ["Our DFT code, r²SCAN single point with density of states (6 atoms, 9×9×9 k-mesh, 17×17×17 k-mesh for the density of states, spin-polarised): 32 s on 16 vCPUs (AMD EPYC)."]}}